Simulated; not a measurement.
{"formula": "In3NpCl7", "space_group": "Cm", "property": "electric field gradients and quadrupole couplings", "method": {"name": "r²SCAN+U (U = 1 eV on Np)", "program": "dft", "known_error": "In our tests on 74 crystals, none a known magnet or with a U, 83 quadrupole couplings lay typically 10% from the measured ones, but small ones can be far off, and in four salts with nearly degenerate d orbitals Fe's Mössbauer splittings were mostly 1.6 to 3 times too large."}, "notes": ["The gradients are for atoms at rest. Vzz is the tensor's principal value of largest size. A coupling is the size of eQVzz/h, for the isotope's tabulated quadrupole moment Q (Stone, IAEA, INDC(NDS)-0833, 2021). A site's number counts its element's sites in the structure's order.", "Spin–orbit coupling is left out, which can move the gradients at and beside In and Np. In our tests it moved some heavy elements' by next to nothing, and Bi's in Bi₂Se₃ by over half.", "The gradients are those of the magnetic state, whose order, uneven filling of the orbitals or slight distortion can give a site a gradient or an asymmetry that the structure's symmetry forbids. Where it makes a site's atoms differ, the largest is given. An NQR line leaves out the hyperfine field of that order, which would split it.", "The remaining notes are on the crystal's structure and ground state.", "The ground state's moments on neptunium are the spins alone, without the orbital moments that spin–orbit coupling brings. The real moments on neptunium, and their order, may be quite different, or they may vanish.", "r²SCAN+U can choose the wrong magnetic order, or give one to a crystal that really has none."], "caution": "Some of these results are doubtful; see the notes after them.", "structure": {"cell": {"a": 10.112, "b": 9.648, "c": 7.782, "beta": 114.85}, "sites": [["In", "2a", 0, 0, 0], ["In", "4b", 0.0034, 0.2434, 0.5595], ["Np", "2a", 0.5702, 0, 0.1057], ["Cl", "2a", 0.4135, 0, 0.3097], ["Cl", "2a", 0.6565, 0, 0.8203], ["Cl", "2a", 0.8856, 0, 0.2665], ["Cl", "4b", 0.1676, 0.2658, 0.3135], ["Cl", "4b", 0.38, 0.1818, 0.8858]], "relaxed_in": "r²SCAN+U (U = 1 eV on Np)", "starting_structure": "a calculated one from the Alexandria database"}, "values": {"sites": {"In1": {"Vzz_1e21_V_per_m2": -8.99, "asymmetry": 0.15, "isotope": "115In", "quadrupole_coupling_size_MHz": 168, "highest_NQR_line_MHz": 27.9}, "In2": {"Vzz_1e21_V_per_m2": 1.51, "asymmetry": 0.86, "isotope": "115In", "quadrupole_coupling_size_MHz": 28.1, "highest_NQR_line_MHz": 4.4}, "Np": {"Vzz_1e21_V_per_m2": null}, "Cl1": {"Vzz_1e21_V_per_m2": 4.49, "asymmetry": 0.59, "Vzz_axis": "towards a neighbouring Np", "isotope": "35Cl", "quadrupole_coupling_size_MHz": 8.88, "highest_NQR_line_MHz": 4.69}, "Cl2": {"Vzz_1e21_V_per_m2": 4.28, "asymmetry": 0.15, "Vzz_axis": "towards a neighbouring Np", "isotope": "35Cl", "quadrupole_coupling_size_MHz": 8.45, "highest_NQR_line_MHz": 4.24}, "Cl3": {"Vzz_1e21_V_per_m2": -4.85, "asymmetry": 0.96, "Vzz_axis": "along b", "isotope": "35Cl", "quadrupole_coupling_size_MHz": 9.57, "highest_NQR_line_MHz": 5.47}, "Cl4": {"Vzz_1e21_V_per_m2": 3.97, "asymmetry": 0.31, "Vzz_axis": "towards a neighbouring Np", "isotope": "35Cl", "quadrupole_coupling_size_MHz": 7.85, "highest_NQR_line_MHz": 3.99}, "Cl5": {"Vzz_1e21_V_per_m2": 5.38, "asymmetry": 0.36, "Vzz_axis": "towards a neighbouring Np", "isotope": "35Cl", "quadrupole_coupling_size_MHz": 10.6, "highest_NQR_line_MHz": 5.43}}}, "ground_state": {"method": "r²SCAN+U", "program": "dft", "energy_above_hull_meV_per_atom": 110, "magnetic_order": "ferromagnetic", "kind_of_order_is_decided_in_this_method": false}, "notes_on_the_results": {"notes": ["In 10²¹ V/m², Vzz comes out as +3.4 (asymmetry 0.51) at Np. That isn't given as a value, since the f shell may be partly filled, and this calculation can't be relied on for which of its orbitals are filled.", "By Löwdin's projections, Cl1's p orbital along the axis of Vzz holds 1.72 electrons, and the two across it 1.82 each on average; Cl3's p orbital along the axis of Vzz holds 1.86 electrons, and the two across it 1.77 each on average; Cl5's p orbital along the axis of Vzz holds 1.71 electrons, and the two across it 1.83 each on average. These counts move charge from anions to cations, so they compare only between sites with like neighbours, and to about 0.03 electron. In our tests an imbalance of under 0.2 electron followed the gradient poorly.", "Where the asymmetry is near 1, Vzz's sign and axis say little.", "The remaining notes are on the crystal's structure and ground state.", "The crystal's relaxation moved far from the starting structure.", "The magnetic order is undecided, since the lowest states are too close to rank with confidence.", "The gap depends on the order: in r²SCAN+U and on the same k-points, another state, with opposed spins and no net moment, has a gap that is 0.11 eV wider.", "The electrons with a U may settle in several states, and this is the lowest that a search found in this cell."]}, "run_times": {"this_property": ["r²SCAN+U single point with electric field gradients (11 atoms, 128 k-points, spin-polarised): 1.9 min on 16 vCPUs (Intel Xeon).", "r²SCAN+U single point (11 atoms, 128 k-points, spin-polarised): 34 s on 16 vCPUs (AMD EPYC).", "Together these used 40 vCPU-minutes."]}}